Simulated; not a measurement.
{"defect": "a vacancy of O", "place": "1.5 Å from the electrode's outer plane at interface 1", "stack": "amorphous HfO₂ between W(110) electrodes with 6.2 more O per nm²", "series": ["A vacancy of O, in a stack of amorphous HfO₂ between W(110) electrodes with 6.2 more O per nm², by its depth", "A vacancy of O at the interface, for amorphous HfO₂ between electrodes, by the electrode"], "model": "The clean cell has 250 atoms and an area of 114 Å², with sides of 10.4 and 11.0 Å. It repeats the electrode and the oxide with no vacuum, so it's a shorted capacitor with two interfaces, whose outer planes of metal are 19.9 Å apart. The electrode is 5 atomic planes of bcc W(110). It has r²SCAN's lattice. The oxide has 7 O atoms beyond its formula for each interface. So thin a glass lies partly in layers along the electrodes. The learned potential PET-MAD melted the oxide and cooled it over 19 ps to its bulk's density, with springs that kept the electrode whole and the layers from mixing. r²SCAN took the lowest of 3 such stacks, tried 28 local disturbances on it (none of the last round lowered it by over 0.06 eV), and relaxed its atoms and period. It is one model, and a real interface has many structures. A barrier comes from a straight line through the oxide's inner potentials, extended towards the metal, though in a glass they can bend. ", "method": "Plane-wave PAW DFT, with waves that fade out about a cutoff of 510 eV and end at 561, a shifted 2×2×1 k-mesh and 0.2 eV of Gaussian smearing, extrapolated to none. The meta-GGA r²SCAN relaxed all the atoms. The screened hybrid HSE06, the meta-GGA LAK and the GGA PBEsol are single points on its structures. Each functional's last run had a search for lower electronic states, and a free spin unless a note says otherwise. A hybrid gives the oxide the widest gap of these, and is the least suited to the metal. The learned potential PET-MAD relaxed 9 starts at this site. r²SCAN relaxed 2 of the resulting forms. Before r²SCAN's lowest form was chosen, another learned potential relaxed 64 distortions of the best so far, and r²SCAN relaxed 1 of the new forms that it gave. The lattice is the clean stack's. Every formation energy includes r²SCAN's step to a 4×4×1 mesh, which is +0.00 eV. The oxide's band edges are its bulk's in the same functional, lined up by the potential at its inner atoms. A glass's lie in the tails of its bands. The cell is neutral, so any charge on the defect comes from the electrodes, whose Fermi level sets it. Every value is for this cell's 8.8 × 10¹³ defects per cm², with no correction to a lone defect. Inside the oxide that density favours smaller charges, lowers a positive defect's levels and raises a negative one's. No value has vibrations or temperature.", "known_errors": "Against 10 measured barriers for electrons, in stacks with stoichiometric interfaces, HSE06 was 1.34 eV off on average (42% of their size), mostly too low. That failed our check, as it did no better between like cases than predicting no change. Against 8 measured barriers for electrons, in stacks with oxidised interfaces, HSE06 was 0.80 eV off on average (25% of their size), mostly too low. That failed our check, as it did no better between like cases than predicting no change. A defect's shift of the barrier had the measured sign in 9 of 9 cases in HSE06, as a median over sites, though 7 of those medians were under 0.1 eV. No formation energy or size of a shift was checked. Where this model's barriers differ from a real gate's, a defect inside the oxide can take another charge there, and its energy differs by about its charge times that. In r²SCAN, doubling the cell's area (at one k-point) lowered the formation energies of charged defects inside the oxide by 0.07 to 0.21 eV in HfO₂ (four cases, averaging 3.5% of their mean size) and by 0.4 to 0.5 eV in SiO₂ (three, 23%). It moved two in amorphous Al₂O₃ by −0.1 and +0.7 eV, the second of which had rebuilt the small cell's glass, and two at an interface by up to 0.06 eV. A harder search, from other random starts, agreed within 0.02 eV in 22 of 23 sampled cases, and lowered one O vacancy in a glass by 1.4 eV (23%). Both used only PET-MAD. Further starts from another learned potential lowered 5 of 50 cases by over 0.1 eV, by a median of 0.4 eV (19%) and up to 4.8, and the method says whether this case had those. No search annealed, so a lower form can still be missed, above all in a glass.", "conventions": "A formation energy exchanges atoms with O₂ molecules. Edges and peaks count from the Fermi level, and the near atoms' places from the defect, with z rising through the oxide from interface 1 to 2. The barrier runs from the Fermi level to the oxide's conduction edge. The bands' shift fades towards a far electrode because the two are shorted. The barrier's shift follows that of the bands back to the nearer interface, and a positive one raises the electrode's effective work function. A peak is one in the density of Kohn–Sham states on the oxide's atoms near the defect, between −5 and +2.8 eV, and isn't a charge transition level. An orbital of both spins that lay wholly on those atoms would count as two states. The energy of moving this site's O atom elsewhere is the vacancy's formation energy plus that of the O in its new place, in a separate cell with r²SCAN's structure, so the two don't interact. A negative scavenging energy means that the electrode's interior would take it. An O that is added at the interface often takes another's site and pushes that one along it or into the oxide, so its energy depends on this model's structure.", "the_site_in_the_clean_stack_in_r²SCAN": [{"atom": "O97", "bonds_angstrom": ["W 2.04", "Hf 2.05", "W 2.06"], "bader_charge": -1.27}], "formation_energy_eV": {"HSE06": 4.03, "LAK": 4.12, "r²SCAN": 4.29, "PBEsol": 4.16}, "scavenging_energies_eV": {"between the electrode's inner atoms": {"HSE06": 4.61, "LAK": 4.6, "r²SCAN": 4.36, "PBEsol": 4.02}}, "moving_its_O_to_the_nearer_interface_eV": {"HSE06": 0.28, "LAK": 0.24, "r²SCAN": 0.27, "PBEsol": 0.17}, "shift_of_that_barrier_eV": {"HSE06": -0.03, "LAK": -0.02, "r²SCAN": -0.02, "PBEsol": -0.01}, "agreement_of_the_functionals": {"formation_energy": "the same sign in all, with a spread of 0.26 eV, or 6% of its mean size", "shift_of_the_barrier": "within 0.02 eV of zero in some, with a spread of 0.02 eV"}, "relaxed_structure": {"r²SCAN": {"bonds_angstrom": {"W67": {"O177": 2.11, "W66": 2.6, "W63": 2.69, "W70": 2.76, "W54": 2.86, "W80": 2.9, "W53": 3.09, "W77": 3.1, "W64": 3.32}, "Hf94": {"O141": 2.03, "O124": 2.09, "O242": 2.11, "O131": 2.13, "O145": 2.36, "O243": 2.47, "W70": 3.12}, "W70": {"O175": 2.31, "W69": 2.68, "W53": 2.73, "W58": 2.73, "W67": 2.76, "W74": 2.8, "W57": 3.11, "Hf94": 3.12, "W54": 3.2, "W66": 3.28}}, "distances_across_the_vacancy_angstrom": {"W67–W70": {"now": 2.76, "clean": 2.89}, "Hf94–W70": {"now": 3.12, "clean": 3.29}, "W67–Hf94": {"now": 3.83, "clean": 4.02}}, "largest_move_of_a_host_atom_angstrom": {"within 5 Å": 0.19, "beyond": 0.07}, "near_atoms_angstrom": {"Hf94": [-0.94], "W67": [-0.3, 1.38, -1.39], "W70": [-0.21, -1.37, -1.46], "O242": [-1.1, -0.35, 1.99], "O177": [-0.3, 2.6, 0.33], "O124": [2.58, -0.38, 0.41], "W66": [2.23, 0.81, -1.33], "O175": [-2.05, -1.84, -0.15], "O140": [-2.73, 0.77, 0.1], "O131": [1.17, 0.91, 2.44], "Hf95": [-0.66, 1.82, 2.14], "O141": [0.36, -2.91, 1.38], "W71": [-2.88, -0.58, -1.55], "W69": [2.42, -1.89, -1.41], "Hf101": [-3.06, -0.91, 1.49], "W53": [0.96, -0.28, -3.67], "O239": [2.96, 2.57, -0.06], "W80": [-3.1, 2.11, -1.52], "W54": [-1.69, 0.4, -3.68], "O145": [0.62, -1.65, 3.67], "O243": [2.69, -2.33, 2.32], "W77": [1.92, 3.55, -1.52], "W74": [0.07, -4.16, -1.48], "W63": [0.69, 2.45, -3.64], "W58": [-1.47, -2.34, -3.69], "W57": [1.17, -2.97, -3.74], "W64": [-1.95, 3.16, -3.64]}}}, "other_minima_without_the_electronic_search": {"r²SCAN": [{"eV_higher": 0.4}]}, "electrons": {"HSE06": {"oxide_edges_nearest_the_defect_in_the_clean_stack_eV": {"valence": -4.11}, "those_edges_as_the_layer_of_defects_shifts_them_eV": {"valence": -4.13, "conduction": 1.42}, "peaks_that_it_adds_in_that_gap": "none found", "bader_electrons_gained_by_the_electrode": 0.98, "bader_charges": {"W67": 0.33, "Hf94": 2.48, "W70": 0.0}, "their_changes_from_the_clean_stack": {"W67": -0.39, "Hf94": -0.21, "W70": -0.44}, "spin_on_the_near_atoms_muB": 0.0, "shift_of_the_oxide's_bands_eV_by_distance_from_that_interface": {"5 Å": -0.02, "7 Å": -0.02, "10 Å": -0.02, "13 Å": -0.02, "16 Å": -0.01}}, "LAK": {"oxide_edges_nearest_the_defect_in_the_clean_stack_eV": {"valence": -3.47}, "those_edges_as_the_layer_of_defects_shifts_them_eV": {"valence": -3.49, "conduction": 1.09}, "peaks_that_it_adds_in_that_gap": "none found", "bader_electrons_gained_by_the_electrode": 0.99, "bader_charges": {"W67": 0.32, "Hf94": 2.48, "W70": -0.01}, "their_changes_from_the_clean_stack": {"W67": -0.39, "Hf94": -0.23, "W70": -0.45}, "spin_on_the_near_atoms_muB": 0.0, "shift_of_the_oxide's_bands_eV_by_distance_from_that_interface": {"5 Å": -0.02, "7 Å": -0.02, "10 Å": -0.02, "13 Å": -0.01, "16 Å": -0.01}}, "r²SCAN": {"oxide_edges_nearest_the_defect_in_the_clean_stack_eV": {"valence": -3.37}, "those_edges_as_the_layer_of_defects_shifts_them_eV": {"valence": -3.39, "conduction": 1.06}, "peaks_that_it_adds_in_that_gap": "none found", "bader_electrons_gained_by_the_electrode": 0.96, "bader_charges": {"W67": 0.32, "Hf94": 2.42, "W70": 0.0}, "their_changes_from_the_clean_stack": {"W67": -0.38, "Hf94": -0.23, "W70": -0.42}, "spin_on_the_near_atoms_muB": 0.0, "shift_of_the_oxide's_bands_eV_by_distance_from_that_interface": {"5 Å": -0.02, "7 Å": -0.02, "10 Å": -0.02, "13 Å": -0.01, "16 Å": -0.01}}, "PBEsol": {"oxide_edges_nearest_the_defect_in_the_clean_stack_eV": {"valence": -3.04}, "those_edges_as_the_layer_of_defects_shifts_them_eV": {"valence": -3.05, "conduction": 0.84}, "peaks_that_it_adds_in_that_gap": "none found", "bader_electrons_gained_by_the_electrode": 0.88, "bader_charges": {"W67": 0.31, "Hf94": 2.3, "W70": 0.02}, "their_changes_from_the_clean_stack": {"W67": -0.37, "Hf94": -0.23, "W70": -0.4}, "spin_on_the_near_atoms_muB": 0.0, "shift_of_the_oxide's_bands_eV_by_distance_from_that_interface": {"5 Å": -0.01, "7 Å": -0.01, "10 Å": -0.01, "13 Å": -0.01, "16 Å": -0.01}}}, "run_times": ["search of the defect's forms with the learned potential PET-MAD, 3 runs (249 to 251 atoms): 135 to 427 s each on 16 vCPUs (AMD EPYC, Intel Xeon).", "relaxation with r²SCAN, 18 runs (249 to 251 atoms): 175 to 1,103 s each on 16 vCPUs (AMD EPYC, Intel Xeon).", "single point with r²SCAN, 8 runs (249 to 251 atoms): 385 to 1,444 s each on 32 vCPUs (AMD EPYC, Intel Xeon).", "relaxations with a learned potential, and not DFT, 3 runs (249 to 251 atoms): 10 to 14 s each on one shared H100.", "single point with HSE06 (250 atoms): 222 s on one H100.", "single point with HSE06, 3 runs (249 to 251 atoms): 211 to 233 s each on one H200.", "single point with LAK, 4 runs (249 to 251 atoms): 974 to 1,740 s each on 32 vCPUs (AMD EPYC).", "single point with PBEsol, 4 runs (249 to 251 atoms): 487 to 795 s each on 32 vCPUs (AMD EPYC, Intel Xeon).", "survey of an interstitial's places with the learned potential PET-MAD, 2 runs (251 atoms): 118 to 229 s each on 16 vCPUs (AMD EPYC)."]}